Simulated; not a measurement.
{"formula": "Fr3PtO4", "space_group": "I4/mmm", "property": "refractive index and optical absorption", "method": {"name": "r²SCAN by independent particles, moved to HSE06's gap, without excitons, local fields, phonons or spin–orbit coupling", "program": "dft", "known_error": "We have no test on magnets, and in our tests on 54 other crystals with direct gaps over 1.2 eV, it missed the refractive index measured below the gap by 3% on average."}, "notes": ["Spin–orbit coupling, which is left out, may change the gap and this spectrum.", "The onsets share the error of HSE06's gap. In our one test on a magnet of a 4d or 5d metal HSE06's gap was about 2 eV wider than the measured one, and in 44 magnetic insulators of 3d metals it missed by 0.7 eV on average.", "The remaining notes are on the crystal's structure and ground state.", "Nearly all the compounds of Fr from which the hull is built are copies of like elements' compounds, so a missing competing phase is likelier than usual.", "The magnetic orders were compared without spin–orbit coupling, which is strong on Pt, and can change which is lowest.", "r²SCAN can choose the wrong magnetic order, or give one to a crystal that really has none."], "caution": "Some of these results are doubtful; see the notes after them.", "values": {"refractive_index_at_long_wavelengths": 2.15, "electronic_permittivity": 4.64, "refractive_index_at_589_nm": 2.63, "refractive_index_at_589_nm_by_polarisation": {"across c": 2.84, "along c": 2.16}, "birefringence_at_long_wavelengths": 0.472, "birefringence_at_589_nm": 0.676, "abbe_number": null, "onset_of_direct_absorption_at_1_per_μm_eV": 2.07, "onset_above_band_gap_eV": 0.07, "onset_of_direct_absorption_at_10_per_μm_eV": 2.31, "direct_absorption_at_589_nm_per_μm": 2.3, "efficiency_of_an_ideal_solar_cell_0.5_μm_thick_by_direct_absorption_percent": 18.8}, "structure": {"cell": {"a": 6.982, "c": 8.053}, "sites": [["Fr", "2a", 0, 0, 0], ["Fr", "4d", 0, 0.5, 0.25], ["Pt", "2b", 0, 0, 0.5], ["O", "8h", 0.3087, 0.3087, 0]], "relaxed_in": "r²SCAN", "starting_structure": "a guess, made by putting other elements into another crystal's structure, with its cell estimated from like compounds, by learned potentials and a fit to DFT's volumes"}, "ground_state": {"method": "r²SCAN", "program": "dft", "energy_above_hull_meV_per_atom": 0, "magnetic_order": "antiferromagnetic"}, "notes_on_the_results": {"notes": ["Every transition is moved up by 1.14 eV, which makes the least direct gap 2.04 eV, as in HSE06. The band gap in HSE06 is 2.00 eV, and without phonons nothing is absorbed between the two.", "The transition across r²SCAN's least direct gap is forbidden or nearly so: its Kane energy 2|p|²/m is under 0.01 eV. The first transition at that point whose mean Kane energy is 1 eV or more lies 1.53 eV higher.", "Up to 9 eV, the mean ε₂, smoothed by 0.1 eV, has 5 peaks, of which the lowest in energy and the most prominent are 1.9 at 2.3 eV, 6.9 at 3.0 eV, 3.4 at 3.7 eV and 4.9 at 8.3 eV.", "Light of 589 nm lies above the direct gap, so the index there is the real part of a complex one, which we haven't tested and which can change fast with the wavelength. The mean index rises by 0.1966 from 656 to 486 nm, for an Abbe number of 8.3, which doesn't count, since the crystal absorbs at or near those wavelengths.", "Sunlight (AM1.5G) offers 14.6 mA/cm² above the band gap of 2.00 eV, of which a film 500 nm thick on a mirror, with no reflection at its front, absorbs 12.0. With only the radiative loss of a perfect absorber with that gap, a film's efficiency would be 18.8%. That is as uncertain as the absorption near the edge.", "The shift exceeds the gap that it corrects, so the strength of the absorption near the edge is uncertain. Where that absorption is strong, the index is uncertain too, even at long wavelengths. In a magnet one shift for all transitions is crude, and those within an ion's own shell, which colour many such crystals, are missing. If p, d or f levels of Pt form a band edge, spin–orbit coupling mixes them, which can brighten a weak or forbidden transition, though not one that parity forbids.", "The remaining notes are on the crystal's structure and ground state.", "Without a U, the gap in r²SCAN of a compound with moments on an open d shell can be several times too narrow."]}, "run_times": {"this_property": ["HSE06 single point with band energies (16 atoms, 8 k-points, bands at 3 k-points, spin-polarised): 22 s on 32 vCPUs (Intel Xeon).", "r²SCAN single point with independent-particle optics, 2 runs (16 atoms, 96 k-points, spin-polarised): 57 s (1 k-point for the optics, 34 empty bands) and 37 min (82 empty bands, k·p interpolation between the k-points) on 4 vCPUs (Intel Xeon).", "Together these used 2.7 vCPU-hours."]}}